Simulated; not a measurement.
{"title": "A matched pair for the selective deposition of Ru: Ru(EtCp)₂, with aniline as the inhibitor, on Rh(111) and on SiOCH", "precursor": "Ru(EtCp)₂ [bis(ethylcyclopentadienyl)ruthenium]", "inhibitor": "aniline", "series": ["Selective deposition: Ru(EtCp)₂ [bis(ethylcyclopentadienyl)ruthenium], after aniline, on two surfaces. The first is each member in turn, and the second is methylated amorphous SiO₂ (a model of SiOCH), with 2.8 Si–CH₃ and 1.4 OH per nm²"], "method": "Plane-wave PAW DFT, on periodic slabs. Learned potentials quenched any glass and proposed the poses and paths, and r²SCAN+rVV10 refined the lowest, so it gives the structures, bond lengths and charges. The other functionals' energies are single points on those structures, with hybrids only where the slab has a gap. A lower pose or path may exist, and only a few sorts of first reaction were searched. On a layer those were up to three sorts at what is left of the surface, and one attack on the inhibitor.", "known_errors": "Such calculations failed our test of whether they predict a measured selectivity. A kinetic rule, which we fixed beforehand, turned their energies into a call of growth on one surface, on the other, or with no selectivity. It was right for 22 of 50 published cases (44%), where always saying “no selectivity” is right for 25. Of the 25 selective cases it got 6 and had 3 backwards, and it called 9 of the other 25 selective. Where all the functionals agreed it was right for 19 of 38. On 24 further cases it got 11, as does that same guess. This tests the slabs, the energies and that rule together, and says nothing of any one energy's accuracy. The simpler comparisons of rates that are given here weren't tested themselves, and neither they nor the methods' agreement should be read as a forecast of whether or where a film grows. Each surface is one small, ideal patch, which is taken to stay as it is. A rate is that of the most reactive site that was found, however scarce, so a face with few such sites can seem as reactive as one with many. Steps, grain boundaries, dirt, later reactions, the precursor's decomposition in the gas and the growth of nuclei are left out, so a ratio of first steps' rates isn't a film's selectivity. This method's transition states missed our check against measurements: r²SCAN+rVV10 put 18 of 19, mostly of small molecules on silicon and metals, lower against the gas than experiments do, and was off by 0.38 eV on average (76% of their mean size, or 3.7 decades in a rate at 250 °C), and rev-vdW-DF2 by 0.30 eV (59%). A second check judged r²SCAN+rVV10's mean errors by pass marks that we fixed beforehand. Its measurements are mostly of small molecules, and its desorptions mostly of weakly bound ones, near 200 K. The 55 free-energy barriers to desorption from metals were 22% off, mostly too high, which passes, but is no better than guessing one value for all (rev-vdW-DF2 was 30% off, mostly too low, and misses). Without Au and Ag r²SCAN+rVV10's error is 32%, which would miss. The 31 on bare oxides and graphite were 18% off, which passes (rev-vdW-DF2 was 29% off, and misses). The 20 prefactors of desorption were 1.5 decades off, mostly too high, which only just passes, but is no better than guessing one value for all. The 16 free-energy barriers to a first reaction on metals were 26% off, mostly too low, which misses (rev-vdW-DF2 was 26% off, mostly too low, and misses). The 14 free-energy barriers to a layer's decomposition on metals were 51% off, mostly too high, which misses, and is no better than guessing one value for all (rev-vdW-DF2 was 50% off, and misses). The worst was four times too high, in a perfect layer that left its fragments no free site, and 3 more layers gave no value. The 10 chances that a precursor reacts at a collision were 4.2 decades off, too high in 8, which misses, and is no better than guessing one value for all (rev-vdW-DF2 was 4.0 decades off, too high in 8, and misses). About half of those references are our estimates from the dose that saturates a face, whereas the calculation is for its best site. The 12 chances that H₂ or CH₄ reacts at a collision with a metal were 1.6 decades off, too high in 12, which passes (rev-vdW-DF2 was 1.0 decades off, too high in 10, and passes). The 43 full layers' densities were 27% off, which misses. On metals the outcome was right for 42 of 43 molecules that react on heating, and 18 of 27 that leave whole, which misses. Another 5 of its slowest cases hadn't ended. No rate was checked for a precursor of Mo, Ru or Hf, on a native oxide, or for any precursor on a layer. The SiOCH slab may not be in its lowest form. ", "definitions": "Energies are electronic ones, in eV, with no zero-point term. A binding energy, a top and a reaction energy count from the surface and the molecule apart, and are negative where they lie lower. A reaction's top is its highest saddle, or what stands in for one, and its products may lie higher still. Its barrier is that top above the whole molecule's bound state, as it's given. No barrier was searched between that state and the gas or a path's start, so the desorption barrier is taken as the binding's size. A reaction's values are those of the site where its path was followed, and its product may lie lower at another. A table of the fastest reaction's rates takes each method's own fastest at each temperature. But on a layer each reaction's way in from the gas was followed too, and gives the top where it's the harder step. A star marks what is bound to the surface, and ·H a molecule or ligand that has taken up a hydrogen.", "rates": {"about": "Rates are by transition-state theory, from each named method's energies on r²SCAN+rVV10's structures, with a value for each temperature. The spread is the range of the methods' logarithms. rev-vdW-DF2 and optB88-vdW are close kin, so their agreement shows little. Gases are ideal, with their translation, rigid rotation, symmetry number and spin. Calculated vibrations are r²SCAN+rVV10's harmonic ones, of the whole molecule and of the surface's light atoms that it engages. A small imaginary one counts as real, and any under 50 cm⁻¹ is raised to that. Estimated vibrations come from a rule of ours, which turns a gas's rigid motions into soft vibrations and is fitted to calculated ones, so their prefactors are only typical ones. On 919 calculated states, most of them outside that fit, it misses the free energy's thermal part by 12% on average (about 13-fold in a rate at 280 °C), and by far more with bulky ligands, so it's shifted to match a like calculated state where there is one. For a bulky precursor that is bonded or reacting on an insulator's layer, that shift instead comes from fits of ours to how tightly its structure is held, made on about 4,000 calculated states. With each face left out in turn, they miss those states' thermal part by 5% on average (about threefold in a rate at 250 °C). They're less sure in the most crowded states, and at a top that is no saddle. On a conductor's layer the same fits are used, and are less sure, since they were made on insulators. They're corrected there by half of their mean miss on the clean face, for that precursor or else for others. Every site is taken to cover 0.2 nm², to match the calculated one, to ignore its neighbours and to trap each molecule that strikes it while it's empty. Desorption follows from that by detailed balance. “At once” marks a constant over kT/h, about 10¹³ s⁻¹, where this theory fails and no spread is given. A reaction's rate is how fast an unreacted site is converted for good, if that were its only reaction. A product can fall back until its by-product leaves, or until a further step uses it up, which is assumed to take a second. Only the time that a site spends unreacted is counted, so a rate can exceed that step's. An H atom that splits off an arriving molecule on a metal is assumed not to return. The rate includes the wait for a molecule, so it can't exceed the collisions, and methods that all reach that limit may still differ on the barrier. Tunnelling, other conformers and a weakly bound molecule's free gliding are left out, so the spread isn't the whole error. These are single steps on an ideal face, and not rates of growth.", "celsius": [150, 250, 350], "pressures_Pa": {"precursor": 10, "inhibitor": 100}}, "surfaces": {"Rh(111)": {"is": "bare Rh(111)", "note": "In r²SCAN+rVV10 this slab is slightly lower with weak magnetic moments, which are probably an artefact of the functional.", "work_function_eV": {"r²SCAN+rVV10": 5.22}}, "SiOCH": {"is": "methylated amorphous SiO₂ (a model of SiOCH), with 2.8 Si–CH₃ and 1.4 OH per nm²", "note": "This is one patch of 1.5 nm² of one glass, whose sites differ from each other and from other patches'. It has strained small rings, and hollows about 5 Å deep. Its methyls are all on top, where a real low-k film also has them inside, and often pores.", "slab's_band_edges_from_the_vacuum_eV": {"r²SCAN+rVV10": {"highest_filled": -7.73, "lowest_empty": -1.43}, "HSE06-D3(BJ)": {"highest_filled": -8.57, "lowest_empty": -1.24}}}}, "precursor_on_the_clean_surfaces": {"Rh(111)": {"cell": "0.99 nm², 64 atoms before the gas, 3×3 k-points and 510 eV", "doubts": ["Some of these results are doubtful; see the notes after them."], "whole_molecule": {"held_by": "4 bonds between its Ru and the face's Rh and 4 bonds between its C and the face's Rh", "shortest_distances_Å": {"its Ru to the face's Rh": 2.5, "its C to the face's Rh": 2.08}, "its_most_stretched_bond": "Ru–C, by 100%", "bader_charge_of_the_bound_molecule_e": -0.05, "binding_energy_eV": {"r²SCAN+rVV10": -2.64, "rev-vdW-DF2": -2.22, "optB88-vdW": -2.27, "spread": "0.42 eV (16%)"}, "vibrations": "calculated", "desorption": {"log10_prefactor_per_second_at_250_C": 18.5, "log10_rate_constant_per_second": {"r²SCAN+rVV10": [-13.6, -7.4, -3.3], "rev-vdW-DF2": [-8.6, -3.4, 0.1], "optB88-vdW": [-9.2, -3.9, -0.3], "spread": [5.0, 4.0, 3.4]}}}, "fastest_reaction_by_r²SCAN+rVV10_at_250_C": {"equation": "Ru(EtCp)₂ → Ru(EtCp)* + EtCp*", "doubts": ["Some of these results are doubtful; see the notes after them."], "sort": "scission of its Ru–EtCp bond", "lengths_at_its_top_Å": {"Ru–C, parting": 3.38}, "bader_charge_of_the_gas's_atoms_at_its_end_e": -0.02, "barrier_eV": {"r²SCAN+rVV10": 0.13, "rev-vdW-DF2": 0.13, "optB88-vdW": 0.13, "spread": "0.00 eV (0%)"}, "reaction_energy_eV": {"r²SCAN+rVV10": -3.45, "rev-vdW-DF2": -2.96, "optB88-vdW": -3.01, "spread": "0.49 eV (14%)"}, "vibrations": "calculated", "log10_prefactor_per_second_at_250_C": 13.2, "notes_on_the_results": {"doubts": ["One of its bonds parts where no saddle was located, so its saddle is that of another stage.", "On its path the molecule comes near its periodic image, so the values include that contact.", "Its reaction energy is that of a lower form of the product, to which no way was calculated."]}}, "log10_rate_of_the_fastest_reaction_per_site_per_second": {"r²SCAN+rVV10": [4.2, 4.1, 4.1], "rev-vdW-DF2": [4.2, 4.1, 4.1], "optB88-vdW": [4.2, 4.1, 4.1], "spread": [0.0, 0.0, 0.0]}, "other_reactions": [{"equation": "Ru(EtCp)₂ → C₁₄H₁₇Ru* + H*, by C–H scission", "doubts": ["Some of these results are doubtful; see the notes after them."], "r²SCAN+rVV10": {"reaction_energy_eV": -3.07}, "notes_on_the_results": {"doubts": ["On its path the molecule comes near its periodic image, so the values include that contact.", "Its reaction energy is that of a lower form of the product, to which no way was calculated."]}}], "notes_on_the_results": {"doubts": ["The bound molecule comes within 2.7 Å of its periodic image, so its energy includes that contact.", "The bound molecule has a bond far longer than in the gas (Ru–C, by 100%), so it's only loosely called whole. Its binding, and the barriers that count from it, are those of a molecule that has already opened or partly come apart."]}}, "SiOCH": {"cell": "1.45 nm², 109 atoms before the gas, 1×1 k-points and 540 eV", "whole_molecule": {"held_by": "no bond or hydrogen bond, going by distances", "shortest_distances_Å": {"its C to the face's H": 2.1}, "bader_charge_of_the_bound_molecule_e": 0.03, "binding_energy_eV": {"r²SCAN+rVV10": -0.84, "rev-vdW-DF2": -0.77, "optB88-vdW": -1.1, "HSE06-D3(BJ)": -0.97, "ωB97M-V": -0.9, "spread": "0.33 eV (39%)"}, "vibrations": "calculated", "desorption": {"log10_prefactor_per_second_at_250_C": 17.3, "log10_rate_constant_per_second": {"r²SCAN+rVV10": [8.6, 10.3, 11.4], "rev-vdW-DF2": [9.3, 10.9, 11.9], "optB88-vdW": [5.5, 7.8, 9.3], "HSE06-D3(BJ)": [7.0, 9.0, 10.3], "ωB97M-V": [7.8, 9.6, 10.8], "spread": [3.8, 3.1, 2.6]}}}, "fastest_reaction_by_r²SCAN+rVV10_at_250_C": {"equation": "O–H* + Ru(EtCp)₂ → O–Ru(EtCp)* + EtCpH", "doubts": ["Some of these results are doubtful; see the notes after them."], "sort": "exchange of its EtCp with the face's O–H", "lengths_at_its_top_Å": {"O–H, parting": 1.24, "H–C, forming": 1.35, "Ru–O, forming": 2.17}, "barrier_eV": {"r²SCAN+rVV10": 2.02, "rev-vdW-DF2": 1.98, "optB88-vdW": 1.91, "HSE06-D3(BJ)": 2.21, "ωB97M-V": 2.35, "spread": "0.44 eV (22%)"}, "reaction_energy_with_the_by_product_in_the_gas_eV": {"r²SCAN+rVV10": 1.98, "rev-vdW-DF2": 1.89, "optB88-vdW": 1.57, "HSE06-D3(BJ)": 1.96, "ωB97M-V": 2.02, "spread": "0.45 eV (23%)"}, "desorption_barrier_of_the_by_product_eV": {"r²SCAN+rVV10": 1.73, "rev-vdW-DF2": 1.62, "optB88-vdW": 1.71, "HSE06-D3(BJ)": 1.57, "ωB97M-V": 1.57, "spread": "0.16 eV (9%)"}, "vibrations": "calculated", "log10_prefactor_per_second_at_250_C": 12.2, "notes_on_the_results": {"doubts": ["A stretch of its way has no located saddle, and a higher one may lie there."]}}, "log10_rate_of_the_fastest_reaction_per_site_per_second": {"r²SCAN+rVV10": [-18.6, -14.5, -11.5], "rev-vdW-DF2": [-17.8, -13.6, -10.9], "optB88-vdW": [-13.9, -10.6, -8.3], "HSE06-D3(BJ)": [-18.7, -14.3, -11.4], "ωB97M-V": [-19.5, -15.1, -12.5], "spread": [5.6, 4.5, 4.2]}}}, "inhibitor_on_the_clean_surfaces": {"Rh(111)": {"cell": "0.99 nm², 64 atoms before the gas, 3×3 k-points and 510 eV", "whole_molecule": {"held_by": "6 bonds between its C and the face's Rh and 1 bond between its N and the face's Rh", "shortest_distances_Å": {"its C to the face's Rh": 2.13, "its N to the face's Rh": 2.18}, "its_most_stretched_bond": "C–C, by 6%", "bader_charge_of_the_bound_molecule_e": -0.12, "binding_energy_eV": {"r²SCAN+rVV10": -3.25, "rev-vdW-DF2": -2.84, "optB88-vdW": -2.62, "spread": "0.63 eV (19%)"}, "vibrations": "calculated", "desorption": {"log10_prefactor_per_second_at_250_C": 19.8, "log10_rate_constant_per_second": {"r²SCAN+rVV10": [-18.6, -11.2, -6.3], "rev-vdW-DF2": [-13.8, -7.4, -3.0], "optB88-vdW": [-11.1, -5.2, -1.2], "spread": [7.5, 6.0, 5.1]}}}, "fastest_reaction_by_r²SCAN+rVV10_at_250_C": {"equation": "aniline → NHPh* + H*, by N–H scission", "doubts": ["Some of these results are doubtful; see the notes after them."], "sort": "scission of its N–H bond", "lengths_at_its_top_Å": {"N–H, parting": 1.45}, "bader_charge_of_the_gas's_atoms_at_its_end_e": -0.68, "barrier_eV": {"r²SCAN+rVV10": 1.07, "rev-vdW-DF2": 1.07, "optB88-vdW": 1.11, "spread": "0.04 eV (4%)"}, "top_eV": {"r²SCAN+rVV10": -2.18, "rev-vdW-DF2": -1.77, "optB88-vdW": -1.51, "spread": "0.67 eV (31%)"}, "vibrations": "calculated", "log10_prefactor_per_second_at_250_C": 13.7, "notes_on_the_results": {"doubts": ["By r²SCAN+rVV10 at 250 °C its H could return within a second, so its rate holds only if that H is carried off.", "Its reaction energy is that of a lower form of the product, to which no way was calculated."]}}, "log10_rate_of_the_fastest_reaction_per_site_per_second": {"r²SCAN+rVV10": [3.1, 4.9, 5.3], "rev-vdW-DF2": [3.1, 4.9, 5.3], "optB88-vdW": [2.6, 4.6, 5.3], "spread": [0.5, 0.3, 0.0]}, "other_reactions": [{"equation": "aniline → C₆H₆N* + H*, by C–H scission", "r²SCAN+rVV10": {"top_eV": -2.06}}]}, "SiOCH": {"cell": "1.45 nm², 109 atoms before the gas, 1×1 k-points and 540 eV", "whole_molecule": {"held_by": "1 hydrogen bond between its N and the face's H and 1 hydrogen bond between its H and the face's O", "shortest_distances_Å": {"its N to the face's H": 1.87, "its H to the face's O": 2.24}, "bader_charge_of_the_bound_molecule_e": 0.06, "binding_energy_eV": {"r²SCAN+rVV10": -0.93, "rev-vdW-DF2": -0.91, "optB88-vdW": -1.13, "HSE06-D3(BJ)": -1.05, "ωB97M-V": -0.98, "spread": "0.22 eV (24%)"}, "vibrations": "calculated", "desorption": {"log10_prefactor_per_second_at_250_C": 17.6, "log10_rate_constant_per_second": {"r²SCAN+rVV10": [7.8, 9.7, 10.9], "rev-vdW-DF2": [8.1, 9.9, 11.1], "optB88-vdW": [5.4, 7.8, 9.3], "HSE06-D3(BJ)": [6.3, 8.5, 9.9], "ωB97M-V": [7.2, 9.2, 10.5], "spread": [2.7, 2.1, 1.8]}}}, "fastest_reaction_by_r²SCAN+rVV10_at_250_C": {"equation": "aniline → NHPh* + H*, by N–H scission, opening one of the face's Si–O bonds", "doubts": ["Some of these results are doubtful; see the notes after them."], "sort": "scission of its N–H bond", "lengths_at_its_top_Å": {"N–H, parting": 1.48, "O–Si, parting": 1.95, "H–O, forming": 1.08, "N–Si, forming": 1.84}, "bader_charge_of_the_gas's_atoms_at_its_end_e": -0.11, "barrier_eV": {"r²SCAN+rVV10": 1.51, "rev-vdW-DF2": 1.56, "optB88-vdW": 1.6, "HSE06-D3(BJ)": 1.48, "ωB97M-V": 1.52, "spread": "0.12 eV (8%)"}, "top_eV": {"r²SCAN+rVV10": 0.58, "rev-vdW-DF2": 0.65, "optB88-vdW": 0.48, "HSE06-D3(BJ)": 0.43, "ωB97M-V": 0.53, "spread": "0.22 eV (38%)"}, "vibrations": "calculated", "log10_prefactor_per_second_at_250_C": 12.2, "notes_on_the_results": {"doubts": ["By r²SCAN+rVV10 at 250 °C its product mostly falls back, so its rate rests on the assumed further step, and would be higher if that is quicker."]}}, "log10_rate_of_the_fastest_reaction_per_site_per_second": {"r²SCAN+rVV10": [-7.3, -8.1, -7.2], "rev-vdW-DF2": [-9.6, -8.7, -7.4], "optB88-vdW": [-7.5, -7.0, -5.9], "HSE06-D3(BJ)": [-6.1, -7.3, -6.7], "ωB97M-V": [-6.7, -7.5, -7.1], "spread": [3.5, 1.7, 1.5]}, "other_reactions": [{"equation": "OH* + aniline → NHPh* + H₂O", "r²SCAN+rVV10": {"top_eV": 0.83, "reaction_energy_with_the_by_product_in_the_gas_eV": 0.24}}]}}, "inhibitor_layers": {"Rh(111)": {"form": "a layer of C₆H₆N from aniline, held by C–Rh and N–Rh bonds (aniline → C₆H₆N* + ½ H₂)", "molecules_in_the_cell": 3, "molecules_per_nm2": 3.0, "height_Å": 3.9, "bonds_to_the_face": {"N–Rh": {"for_each_molecule": 1.3, "mean_Å": 2.13}, "C–Rh": {"for_each_molecule": 3.7, "mean_Å": 2.18}}, "share_of_the_face_hidden_from_above": 0.91, "widest_opening_from_above_Å": 2.0, "widest_opening_with_one_missing_Å": 4.1, "energy_of_adding_the_first_eV": {"r²SCAN+rVV10": -2.34, "rev-vdW-DF2": -2.06, "optB88-vdW": -1.89, "spread": "0.45 eV (19%)"}}, "SiOCH": {"form": "a layer of C₆H₆N and H from aniline, held by N–Si bonds, in which each molecule has opened one of the face's own bonds (aniline → C₆H₆N* + H*)", "doubts": ["Some of these results are doubtful; see the notes after them."], "height_Å": 5.3, "bonds_to_the_face": {"N–Si": {"for_each_molecule": 1.0, "mean_Å": 1.73}}, "hydrogen_bonds": {"the face's O–H to its N": {"for_each_molecule": 0.2, "mean_Å": 1.81}}, "share_of_the_face_hidden_from_above": 0.88, "widest_opening_from_above_Å": 2.2, "widest_opening_with_one_missing_Å": 3.1, "face's_protons_left_in_the_cell": {"O–H": 8}, "energy_of_adding_the_first_eV": {"r²SCAN+rVV10": -0.95, "rev-vdW-DF2": -0.88, "optB88-vdW": -1.04, "HSE06-D3(BJ)": -1.04, "ωB97M-V": -0.98, "spread": "0.16 eV (17%)"}, "notes_on_the_results": {"doubts": ["By r²SCAN+rVV10 this form wouldn't be taken up in 100 s at 100 Pa and then stay for a second, between 100 and 300 °C, so the layer may not form.", "Its first molecule's energy is -0.95 eV in r²SCAN+rVV10, where the separate calculation of its reactions on the clean face gave -0.54, at another site or in another pose or cell.", "The layer with a hole lies 0.5 eV above the best packing of as many molecules, and one of its face's atoms is 3.3 Å from its place on the clean face. So the hole may be more reactive than a site that was never filled."]}}}, "precursor_on_a_full_layer": {"Rh(111)": {"cell": "0.99 nm², with 103 atoms in the slab and its layer, 2×2 k-points and a cutoff of 510 eV", "doubts": ["Some of these results are doubtful; see the notes after them."], "whole_molecule": {"held_by": "no bond or hydrogen bond, going by distances", "shortest_distances_Å": {"its H to an inhibitor's N": 2.36}, "height_of_its_Ru_above_the_undisturbed_layer's_highest_heavy_atom_Å": 0.9, "bader_charge_of_the_bound_molecule_e": -0.01, "binding_energy_eV": {"r²SCAN+rVV10": -1.17, "rev-vdW-DF2": -1.07, "optB88-vdW": -1.43, "spread": "0.36 eV (31%)"}, "vibrations": "estimated", "desorption": {"log10_prefactor_per_second_at_250_C": 18.2, "log10_rate_constant_per_second": {"r²SCAN+rVV10": [5.6, 8.0, 9.7], "rev-vdW-DF2": [6.9, 9.1, 10.5], "optB88-vdW": [2.5, 5.5, 7.5], "spread": [4.4, 3.6, 3.0]}}}, "fastest_reaction_by_r²SCAN+rVV10_at_250_C": {"equation": "Ru(EtCp)₂ → C₁₄H₁₇Ru* + H*, by C–H scission", "doubts": ["Some of these results are doubtful; see the notes after them."], "sort": "scission of one of its C–H bonds", "lengths_at_its_top_Å": {"C–H, parting": 1.66}, "barrier_eV": {"r²SCAN+rVV10": 1.91, "rev-vdW-DF2": 1.93, "optB88-vdW": 1.9, "spread": "0.03 eV (2%)"}, "reaction_energy_eV": {"r²SCAN+rVV10": 0.49, "rev-vdW-DF2": 0.66, "optB88-vdW": 0.26, "spread": "0.40 eV (82%)"}, "vibrations": "estimated", "log10_prefactor_per_second_at_250_C": 12.2, "notes_on_the_results": {"doubts": ["By r²SCAN+rVV10 at 250 °C its H could return within a second, so its rate holds only if that H is carried off."]}}, "log10_rate_of_the_fastest_reaction_per_site_per_second": {"r²SCAN+rVV10": [-9.7, -8.3, -7.3], "rev-vdW-DF2": [-11.3, -9.6, -8.4], "optB88-vdW": [-8.2, -5.7, -5.1], "spread": [3.1, 3.9, 3.3]}, "other_reactions": [{"equation": "Ru(EtCp)₂ → Ru(EtCp)* + EtCp*", "doubts": ["Some of these results are doubtful; see the notes after them."], "r²SCAN+rVV10": {"reaction_energy_eV": 1.59}, "notes_on_the_results": {"doubts": ["Its saddle wasn't followed down to the reactants and the products.", "Its product has a C₇H₉ with no bond to the face or the layer. Whether that would stay wasn't calculated.", "The search moved inhibitors by up to 1.8 Å across the face, and the energies include that. No barrier to those moves was calculated, so the layer may block more than this shows."]}}, {"equation": "[C₆H₅N]H* + Ru(EtCp)₂ → [C₆H₅N]Ru(EtCp)* + EtCpH, where the inhibitor's group is in square brackets", "r²SCAN+rVV10": {"reaction_energy_with_the_by_product_in_the_gas_eV": 2.08}}], "notes_on_the_results": {"doubts": ["The bound precursor comes within 2.6 Å of its periodic image, so its energy includes that contact."]}}, "SiOCH": "It wasn't calculated, since this layer isn't shown to stay at any of these temperatures, by any of the methods."}, "precursor_on_a_layer_with_one_molecule_missing": {"Rh(111)": {"cell": "0.99 nm², with 90 atoms in the slab and its layer, 2×2 k-points and a cutoff of 510 eV", "not_searched": ["The products of scission of its Ru–EtCp bond didn't keep their bonds as DFT relaxed them."], "whole_molecule": {"held_by": "no bond or hydrogen bond, going by distances", "shortest_distances_Å": {"its H to the face's Rh": 2.3}, "height_of_its_Ru_above_the_undisturbed_layer's_highest_heavy_atom_Å": 2.7, "bader_charge_of_the_bound_molecule_e": 0.0, "binding_energy_eV": {"r²SCAN+rVV10": -1.17, "rev-vdW-DF2": -0.94, "optB88-vdW": -1.23, "spread": "0.29 eV (25%)"}, "vibrations": "estimated", "desorption": {"log10_prefactor_per_second_at_250_C": 18.2, "log10_rate_constant_per_second": {"r²SCAN+rVV10": [5.6, 8.0, 9.7], "rev-vdW-DF2": [8.3, 10.3, 11.5], "optB88-vdW": [4.9, 7.5, 9.2], "spread": [3.4, 2.8, 2.3]}}}, "fastest_reaction_by_r²SCAN+rVV10_at_250_C": {"equation": "Ru(EtCp)₂ → C₁₄H₁₇Ru* + H*, by C–H scission", "doubts": ["Some of these results are doubtful; see the notes after them."], "sort": "scission of one of its C–H bonds", "lengths_at_its_top_Å": {"C–H, parting": 1.58}, "barrier_eV": {"r²SCAN+rVV10": 0.4, "rev-vdW-DF2": 0.49, "optB88-vdW": 0.59, "spread": "0.19 eV (47%)"}, "top_eV": {"r²SCAN+rVV10": -0.77, "rev-vdW-DF2": -0.45, "optB88-vdW": -0.64, "spread": "0.32 eV (42%)"}, "reaction_energy_eV": {"r²SCAN+rVV10": -1.36, "rev-vdW-DF2": -1.0, "optB88-vdW": -1.13, "spread": "0.36 eV (26%)"}, "vibrations": "estimated", "log10_prefactor_per_second_at_250_C": 12.7, "notes_on_the_results": {"doubts": ["By r²SCAN+rVV10 at 250 °C its H could return within a second, so its rate holds only if that H is carried off."]}}, "log10_rate_of_the_fastest_reaction_per_site_per_second": {"r²SCAN+rVV10": [4.2, 4.1, 4.1], "rev-vdW-DF2": [4.1, 3.5, 2.8], "optB88-vdW": [4.2, 4.1, 3.9], "spread": [0.1, 0.6, 1.3]}, "other_reactions": [{"equation": "[C₆H₅N]H* + Ru(EtCp)₂ → [C₆H₅N]Ru(EtCp)* + EtCpH, where the inhibitor's group is in square brackets", "doubts": ["Some of these results are doubtful; see the notes after them."], "r²SCAN+rVV10": {"top_eV": 1.48, "reaction_energy_with_the_by_product_in_the_gas_eV": 0.35}, "notes_on_the_results": {"doubts": ["Its saddle wasn't followed down to the reactants and the products."]}}]}, "SiOCH": "It wasn't calculated, since this layer isn't shown to stay at any of these temperatures, by any of the methods."}, "comparison": {"about": "These are calculated steps on ideal slabs, and no forecast of whether or where a film grows, even where the methods agree. A rule that we built on such steps called 22 of 50 published cases of selective deposition rightly (44%), where always saying “no selectivity” gets 25. What follows comes from the same states as the rates above. The precursor's uptake is how often an empty site gains it for at least a second. Where the bound molecule stays that long, every collision is assumed to count, less any that a calculated saddle before that state turns back. Otherwise it's the collisions times the chance of its likeliest reaction that leaves its central atom there. It has a range where a product can fall back or carry that atom off, or where the whole molecule, if it ignored its neighbours, would fill most sites but leaves within a second, as the further step that uses that state up takes a second or no time. Where r²SCAN+rVV10 has a by-product leave within that second, its calculated exit is the further step, and gives no range. By our own criterion the inhibitor stays where a lone molecule takes the layer's form within 100 s at 100 Pa, and then can't return to the gas within a second. A form that loses an H to a metal, or an acidic one to a bare metallic nitride's N or a metal's adsorbed O (whose hop to the metal is assumed), stays instead unless it's over 0.2 eV uphill in free energy, with that H adsorbed or gone as H₂ at 0.1 Pa, and always where we lack the H's energy. The layer is then taken to be complete, unless heat removes one of its molecules, or takes one over the top of a scission on a metal (other than a β hydrogen's), within a second, which may only thin it, and the precursor then has no rate. Nor has it where a form that wouldn't last crosses such a top, or loses one of two fragments other than H, sooner than it returns to the gas. Otherwise, where no form stays the surface is taken to be clean, though a few molecules may still break there, and where only another form does, whose layer wasn't calculated, the precursor has no rate. A layer is full by our own cut-off on what a further molecule gains, and a missing molecule's site is as it was before the inhibitor came. Further bonds, cross-links and reactions of a molecule's leftover ligands are left out, and only a few sorts of loss were searched. A form that has given off a by-product is assumed not to return, though on a hydroxylated oxide it might, by taking a neighbouring OH's proton.", "the_inhibitor's_fate": {"Rh(111)": {"note": "These leave out its decomposition, which has no calculated rate.", "r²SCAN+rVV10": ["stays unless it decomposes", "stays unless it decomposes", "stays unless it decomposes"], "rev-vdW-DF2": ["stays unless it decomposes", "stays but may not fill its layer", "stays but may not fill its layer"], "optB88-vdW": ["stays unless it decomposes", "stays unless it decomposes", "stays but may not fill its layer"]}, "SiOCH": {"r²SCAN+rVV10": ["doesn't stay by the paths that were found", "doesn't stay by the paths that were found", "doesn't stay"], "rev-vdW-DF2": ["doesn't stay by the paths that were found", "doesn't stay by the paths that were found", "doesn't stay"], "optB88-vdW": ["doesn't stay by the paths that were found", "doesn't stay by the paths that were found", "doesn't stay"], "HSE06-D3(BJ)": ["doesn't stay by the paths that were found", "doesn't stay by the paths that were found", "doesn't stay"], "ωB97M-V": ["doesn't stay by the paths that were found", "doesn't stay by the paths that were found", "doesn't stay"]}}, "log10_of_the_precursor's_uptake_on_Rh(111)_over_that_on_SiOCH": {"without the inhibitor": {"r²SCAN+rVV10": ["18.8 to 22.8", 18.6, 15.6], "rev-vdW-DF2": ["19.1 to 22.0", 17.8, 15.0], "optB88-vdW": ["14.4 to 18.1", 14.7, 12.4], "spread": [4.7, 3.9, 3.2]}}, "at_250_C": {"the inhibitor": "By r²SCAN+rVV10, on Rh(111) the inhibitor stays unless it decomposes, and on SiOCH it doesn't stay by the paths that were found. On Rh(111) no rate is given for the layer's loss by heat or H₂. ", "without the inhibitor": "By r²SCAN+rVV10, on Rh(111) the precursor binds by 2.6 eV and stays, and is assumed to be taken up at every collision, which is an upper limit, as any barrier on its way in is left out. On Rh(111) its bound state already has a bond far longer than in the gas, and so is partly reacted. On SiOCH the precursor is taken up by reacting (O–H* + Ru(EtCp)₂ → O–Ru(EtCp)* + EtCpH), at under 10^-10 s⁻¹. On SiOCH part of that reaction's way has no calculated top, so the rate may be too high. Its calculated uptake is at least tenfold faster on Rh(111) by all 3 methods."}}, "run_times": {"about": "Measured hours of all the calculations that this pair draws on, most of which other records share. A card is a GPU.", "programs": ["dft", "dft", "PET-MAD-S 1.6.0", "simple-dftd3 1.7"], "r²SCAN+rVV10": {"core_hours": 2637.59, "card_hours": 0.04}, "rev-vdW-DF2": {"core_hours": 82.24}, "optB88-vdW": {"core_hours": 81.06}, "HSE06-D3(BJ)": {"core_hours": 0.24, "card_hours": 0.1}, "ωB97M-V": {"core_hours": 0.56, "card_hours": 0.22}, "searches, and other runs": {"core_hours": 435.85, "card_hours": 0.24}}}